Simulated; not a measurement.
{"formula": "TiCu2Zn", "space_group": "F-43m", "property": "plasma frequency and Fermi velocity", "method": {"name": "r²SCAN", "program": "The DFT code and BoltzTraP2 26.3.1", "known_error": "In our tests on 28 metals, its plasma frequencies missed the measured ones by 13% in the median and were mostly too high, most of all in the magnets Fe and FeSn, at 1.7 and 2.6 times the measured."}, "notes": ["BoltzTraP2 interpolated the bands from 145 irreducible k-points. The sums over the Fermi surface are at 300 K, without spin–orbit coupling. The plasma frequency is Drude's, unscreened. All electrons are taken to have one mean free path λ, which isn't calculated. Correlations that make electrons heavier are left out."], "values": {"plasma_frequency_eV": 3.79, "rms_fermi_velocity_1e5_m_per_s": 4.04, "resistivity_times_mean_free_path_1e-16_ohm_m2": 14.7}, "structure": {"cell": {"a": 5.933}, "sites": [["Ti", "4a", 0, 0, 0], ["Cu", "4b", 0.5, 0.5, 0.5], ["Cu", "4c", 0.25, 0.25, 0.25], ["Zn", "4d", 0.75, 0.75, 0.75]], "relaxed_in": "r²SCAN", "starting_structure": "a calculated one from the Open Quantum Materials Database"}, "ground_state": {"method": "r²SCAN", "program": "dft", "energy_above_hull_meV_per_atom": 60, "magnetic_order": "none"}, "notes_on_the_results": {"notes": ["On their own k-mesh, these sums have 0.44 states per eV and atom at the Fermi level.", "The remaining notes are on the crystal's structure and ground state.", "The crystal lies 60 meV per atom above another structure of this formula, one from the Materials Project in space group Fm-3m."]}, "run_times": {"this_property": ["r²SCAN single point with band energies, 3 runs (4 atoms, 1,024 k-points): from 13 s (bands at 56 k-points) to 29 s (bands at 320 k-points) on 4 vCPUs (Intel Xeon), summing to 59 s.", "BoltzTraP2, band interpolation and Boltzmann transport, 2 runs (4 atoms, 4 bands): 4 s (56 irreducible k-points) and 4 s (145 irreducible k-points) on 4 vCPUs (AMD EPYC).", "Together these used 4.5 vCPU-minutes."]}}